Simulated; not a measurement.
{"title": "Electromigration: the electrons' wind on dissolved Sb as it jumps into a vacancy of Cu", "method": "Plane-wave PAW DFT, at 570 eV with a Fermi–Dirac smearing of 0.1 eV and no spin–orbit coupling, in a cell of 64 sites at the cold lattice. r²SCAN relaxed this named jump's ends, from shaken starts, and its path, by a nudged elastic band of five images, and searched its start and top for lower electronic states. Other routes through the crystal weren't searched here. On a spline through that band, and with no further relaxation, 9 images (half of them by symmetry) gave self-consistent Hamiltonians on 5×5×5 k-points, which the program projected on s, p and d orbitals on 2×2×2. The highest energy is that of a parabola through the top three. The wind is from our own script, and not from that program. It sets each Hamiltonian into the infinite crystal, solves for the scattered waves at the Fermi level (broadened by 0.06 eV) to all orders, fills them as a current would with one relaxation time for all, and sums their work on the atom and its yielding neighbours. Between images it interpolates the Hamiltonians by a cubic, and takes more points of that wherever the force peaks. PBEsol, RPBE and LAK take the same path, scaled to each one's own volume of the crystal, and start from the same spin state. This is a jump in the bulk, whereas atoms in a thin line mostly move along its boundaries and faces. LAK's energies aren't given.", "our tests": "From cells of 64 sites to ones of 108 or 125, r²SCAN's K changed by 1 to 11% for the own atoms of Al, Cu and Mo, by 9 µΩ·cm (over half of a value near zero) for Rh's, and by 40% for Ni in NiAl. From about 100 sites to twice as many, it changed by 7% for that jump and by 4% for one of Al in CuAl2. Twice as many images changed it by 2% or less for Mn in Cu and Nb in Al3Nb, by 3 and 12 µΩ·cm (17% and nearly all, of values near zero) for Ir in IrAl and Rh in RhSi, and by 6 to 48% for Co in Cu, Rh, Ir, W and Co2Si, whose electronic state seems to switch on the way. A band of 11 images changed it by at most 5% in five crooked jumps, and twice the broadening raised Mo's by 11%. On unrelaxed jumps in PBEsol, a rough second route through the program's own linear response gave the force at the top within about 15% in Cu and Al and 35% in Mo. The single relaxation time is untested, and matters most where electrons and holes nearly cancel.", "lab check": "This method missed its lab check. Against 14 firmly measured effective charges times resistivities, nearly all in noble or simple metals, the main method had the wrong sign in 1 (sodium, whose cold cell distorted), and erred by a factor of 1.7 on average, with a wrong sign counted as tenfold. Against 14 less certain ones it had the wrong sign in 4, and the factor was 3.3. In transition metals its sign was wrong in 3 of 4. Most measurements include the direct force, and laboratories differ severalfold. We found none for Ru, Mo, Rh, Ir, W or a compound.", "host": {"formula": "Cu", "structure": "fcc", "space group": "Fm-3m (225)", "a, b and c in r²SCAN, Å": [3.576, 3.576, 3.576]}, "jump": {"sites": "from the Cu site to another", "length, Å": 2.53, "in units of a, b and c": [0.0, 0.5, 0.5]}, "result": {"about": "K is the current's work over the whole jump, divided by the jump's length, the charge e and the current density. It's negative where the atom is pushed along the electrons' flow, towards the anode, and K over the metal's resistivity is the wind's part of this jump's effective charge Z*. The field's direct force isn't in it. An element's measured Z* combines all the jumps that carry it through the crystal, and a solute's also has the flow of vacancies around it.", "the wind's coefficient K, in µΩ·cm, for a current along the jump": {"r²SCAN": -340, "PBEsol": -315, "RPBE": -361, "LAK": -386}, "K with the Fermi level 0.05 eV lower and higher, in r²SCAN": [-340, -340], "direction": "As calculated, with the current along the jump, the wind pushes it along the electrons' flow in each method, and their range is 20% of their mean.", "the size of its mean force at 10 MA/cm², in r²SCAN, eV/µm": 0.34, "the highest energy over the start, with no current, eV": {"r²SCAN": 0.52, "PBEsol": 0.47, "RPBE": 0.43}, "rates": {"about": "The common logarithm of (kT/h) exp(−E/kT), per second, for this jump once the vacancy is there, with the highest energy as E. The prefactor is assumed, so it may be a power of ten or two off. In our tests, larger cells changed such barriers by up to 7%, or by up to about 2.5 powers of ten at 105 °C.", "105 °C": {"r²SCAN": 6.0, "PBEsol": 6.6, "RPBE": 7.2}, "400 °C": {"r²SCAN": 9.3, "PBEsol": 9.6, "RPBE": 9.9}}}, "along the path, in r²SCAN": {"the atom's progress along the jump at each image, Å": [0.19, 0.4, 0.66, 0.96, 1.26, 1.56, 1.86, 2.13, 2.34], "energy at each image, eV": [0.0, 0.06, 0.23, 0.44, 0.52, 0.44, 0.23, 0.06, 0.0], "K in each stretch between images, µΩ·cm": [-373, -394, -408, -417, -418, -407, -394, -373], "its nearest atoms in r²SCAN, Å": {"at the start": ["3 Cu at 2.55", "1 Cu at 2.56", "2 Cu at 2.61", "4 Cu at 2.68", "1 Cu at 2.73"], "at the top": ["4 Cu at 2.45", "4 Cu at 2.80"]}, "the whole defect's resistivity, µΩ·cm per at.%": {"by our script, with Ziman's formula, along the jump": {"at the start": 6.74, "at the middle image": 7.9}, "at the start, as a mean over directions": {"by that formula": 6.14, "by the program's own solver, in r²SCAN": 5.78}}}, "series": ["The electrons' wind on dissolved Sb in conductors for wiring", "The electrons' wind on atoms that jump 2.53 Å into a vacancy of Cu"], "structures, in r²SCAN": {"crystal": {"primitive vectors, Å": [[0.0, 1.7879, 1.7879], [1.7879, 0.0, 1.7879], [1.7879, 1.7879, 0.0]], "atoms, Å": ["Cu 0 0 0"], "supercell, in primitive vectors": [[4, 0, 0], [0, 4, 0], [0, 0, 4]]}, "the jump's two sites, Å": [[0.0, 0.0, 0.0], [0.0, 1.7879, 1.7879]], "the atom and its nearest at the start, from its first site": ["Sb -0.001 0.134 0.133", "Cu -1.883 1.856 0.003", "Cu 1.883 1.855 0.002", "Cu 1.882 0.001 1.856", "Cu -1.882 0.001 1.857", "Cu 0 1.849 -1.829", "Cu 0 -1.826 1.851", "Cu -1.825 -1.822 0.006", "Cu -1.825 0.008 -1.823", "Cu 1.825 0.007 -1.824", "Cu 1.825 -1.822 0.005", "Cu 0.001 -1.792 -1.794", "Cu 0 3.565 0.016", "Cu 0 0.013 3.569", "Cu -3.614 -0.003 -0.003", "Cu 3.615 -0.004 -0.004", "Cu 0 -3.588 0.006", "Cu -0.001 0.007 -3.59"], "the atom and its nearest at the top, from its first site": ["Sb 0 0.894 0.894", "Cu 2.039 -0.068 1.854", "Cu -2.039 1.856 -0.066", "Cu 2.039 1.854 -0.07", "Cu -2.039 -0.066 1.857", "Cu 0 -1.755 1.788", "Cu 0 3.543 0", "Cu 0 1.788 -1.757", "Cu 0 0 3.544", "Cu -1.773 -1.754 0.012", "Cu 1.773 3.542 1.776", "Cu -1.773 0.012 -1.755", "Cu 1.774 1.776 3.543", "Cu -1.773 3.543 1.778", "Cu 1.774 -1.755 0.01", "Cu -1.773 1.777 3.545", "Cu 1.773 0.01 -1.757", "Cu 0 3.543 3.543", "Cu 0 -1.755 -1.755"]}, "run_times": ["r²SCAN relaxation of the perfect crystal (1 atoms): 4 s on 8 vCPUs (AMD EPYC).", "r²SCAN relaxations and nudged elastic band in the DFT code (63 atoms): 2,450 s on 16 vCPUs (AMD EPYC).", "r²SCAN single points along a jump, with their models in local orbitals, in the DFT code (63 atoms): 1,183 s on 16 vCPUs (Intel Xeon Platinum 8488C).", "PBEsol stresses of the perfect crystal, for its volume, in the DFT code (1 atoms): 5 s on 8 vCPUs (AMD EPYC).", "PBEsol single points along a jump, with their models in local orbitals, in the DFT code (63 atoms): 656 s on 16 vCPUs (Intel Xeon 6975P-C).", "RPBE stresses of the perfect crystal, for its volume, in the DFT code (1 atoms): 6 s on 8 vCPUs (AMD EPYC).", "RPBE single points along a jump, with their models in local orbitals, in the DFT code (63 atoms): 575 s on 16 vCPUs (Intel Xeon 6975P-C).", "LAK stresses of the perfect crystal, for its volume, in the DFT code (1 atoms): 6 s on 8 vCPUs (AMD EPYC).", "LAK single points along a jump, with their models in local orbitals, in the DFT code (63 atoms): 709 s on 16 vCPUs (Intel Xeon 6975P-C).", "r²SCAN residual resistivity in the DFT code (63 atoms): 86 s on 16 vCPUs (AMD EPYC)."]}